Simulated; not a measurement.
{"formula": "FrV(SO4)2", "space_group": "P-3", "property": "magnetic ground state among collinear orders", "method": {"name": "r²SCAN+U (U = 1 eV on V)", "program": "dft", "known_error": "On oxides and halides with a U in our tests, it told rightly whether a magnet has a net moment or is an antiferromagnet in 158 of 184, missed measured ordered moments by 0.3 μB on average, and gave an order to 10 of 11 that really have none."}, "notes": ["The moments are spins alone, and a site's is that within a sphere whose radius is about 0.4 of its atom's shortest bond.", "The values with spin–orbit coupling rest on a further run, with no atom moved and the spins started along c. All the others leave it out.", "Nearly all the compounds of Fr from which the hull is built are copies of like elements' compounds, so a missing competing phase is likelier than usual.", "In our tests on oxides, the gap in r²SCAN with a U missed measured ones by 0.5 eV on average, and was about as often too wide as too narrow."], "caution": "Some of these results are doubtful; see the notes after them.", "structure": {"cell": {"a": 4.91, "c": 9.076}, "sites": [["Fr", "1a", 0, 0, 0], ["V", "1b", 0, 0, 0.5], ["S", "2d", "1/3", "2/3", 0.3156], ["O", "2d", "1/3", "2/3", 0.1554], ["O", "6g", 0.0726, 0.3618, 0.3704]], "relaxed_in": "r²SCAN+U (U = 1 eV on V)", "starting_structure": "a guess, made by putting other elements into another crystal's structure, with its cell estimated from like compounds, by learned potentials and a fit to DFT's volumes"}, "values": {"magnetic_order": "ferromagnetic", "kind_of_order_is_decided_in_this_method": false, "net_moment_μB_per_formula_unit": 2.0, "magnetisation_T": 0.12, "site_moments_μB": {"V": 1.58}, "with_spin_orbit": {"sizes_of_spin_moments_μB": {"V": 1.58}, "net_spin_moment_μB_per_formula_unit": 2.0}, "without_it_on_the_same_k_points": {"sizes_of_spin_moments_μB": {"V": 1.58}, "net_spin_moment_μB_per_formula_unit": 2.0}, "list_of_orders": [{"order": "spins opposed in none of the V–V pairs at 4.91 Å and all at 9.08 Å", "energy_meV_per_magnetic_atom": 0.0}, {"order": "parallel spins", "energy_meV_per_magnetic_atom": 0}, {"order": "spins opposed in 2/3 of the V–V pairs at 4.91 Å and none at 9.08 Å", "energy_meV_per_magnetic_atom": 0.8}, {"order": "spins opposed in 2/3 of the V–V pairs at 4.91 Å and all at 9.08 Å", "energy_meV_per_magnetic_atom": 0.8}]}, "ground_state": {"method": "r²SCAN+U", "program": "dft", "energy_above_hull_meV_per_atom": 0}, "notes_on_the_results": {"notes": ["By their coarse meshes of k-points, the list's energies can be several meV off.", "The lowest orders that were compared lie within 1 meV per magnetic atom of each other, so in this method the crystal would order only below about 10 K, if at all, unless other pairs of spins couple more strongly.", "The magnetic order is undecided, since the lowest states are too close to rank with confidence. One of them has opposed spins and no net moment, and the values are for another.", "This is the lowest state found from five collinear starts. The list's distances and energies, per V, are from rougher runs with fewer k-points, on the structure relaxed from parallel spins. With the full k-points, and relaxed only where that promised a gain, the best other state lies within 0.1 meV per V of it. In the rougher runs, an opposed order at +0.8 meV per V has a gap in r²SCAN+U that is 0.20 eV wider than parallel spins'. The list leaves out the state without moments, which lies at +2072.", "The electrons with a U may settle in several states, and this is the lowest that a search found in this cell."]}}